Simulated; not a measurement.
{"formula": "Y2TiNbGe2", "space_group": "P-4m2", "property": "magnetic moments under pressure", "method": {"name": "r²SCAN, from cells of slightly less and more volume with the shape and atoms relaxed, at 0 K", "program": "dft", "known_error": "In our tests of r²SCAN on three strongly magnetic metals, the net moment's fall with pressure was within 12% of the measured one in two of them, but three times too small in YFe₂, and in 29 crystals whose d ln m/d ln V was 1 or more, another meta-GGA found no magnetic order in half, and typically differed by a factor of two in the rest."}, "notes": ["The remaining notes are on the crystal's structure and ground state.", "r²SCAN can give a metal moments that are too large, or that the real one lacks, and can choose the wrong order."], "values": {"log_moment_slope_with_log_volume": -0.09, "hydrostatic_bulk_modulus_GPa": 98.3}, "structure": {"cell": {"a": 4.023, "c": 7.807}, "sites": [["Y", "2g", 0, 0.5, 0.3474], ["Ti", "1a", 0, 0, 0], ["Nb", "1b", 0.5, 0.5, 0], ["Ge", "2g", 0, 0.5, 0.7574]], "relaxed_in": "r²SCAN", "starting_structure": "a calculated one from the Open Quantum Materials Database"}, "ground_state": {"method": "r²SCAN", "program": "dft", "energy_above_hull_meV_per_atom": 12, "magnetic_order": "antiferromagnetic"}, "notes_on_the_results": {"notes": ["With 2% less and more volume (steps of 0.02 in ln V), and the shape and atoms relaxed, in the same magnetic order, the pressure changes by +2.05 and −1.88 GPa, which is a bulk modulus of 98.3 GPa. Each 1% of volume changes a by 0.32% and c by 0.36%.", "The integral of the spin density's size, which is 0.19 μB per atom, changes by +0.22% when squeezed and by −0.14% when stretched, so d ln m/d ln V is −0.09."]}, "run_times": {"this_property": ["r²SCAN relaxation in a fixed cell, 5 runs (12 atoms, 392 k-points, spin-polarised): from 26 s (1 step) to 73 s (4 steps) on 16 vCPUs (AMD EPYC), summing to 3.6 min."]}}